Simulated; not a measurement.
{"property": "segregation of a dopant, solute or vacancy to a planar fault", "host": "Au", "host_structure": "fcc", "fault": "coherent twin boundary on (1 1 1)", "guest": "Y on a site of Au", "series": ["Guests on sites of Au at the coherent twin boundary on (1 1 1) in fcc Au"], "definition": "A segregation energy is that of the cell with the guest at a site, less that with it at the reference, 7.2 Å from the fault's middle. A negative one means that the fault binds the guest.", "method": "r²SCAN in VASP 6.6.1, with plane waves and PAW, in a fixed periodic cell of 168 sites, in which the faults lie 17 Å apart and the guest 10.1 Å from its images. The learned potential PET-MAD, which knows no charge, relaxed 12 starts, with the guest or its neighbours pushed off each site. r²SCAN relaxed every atom, from each ideal site, with no shake to break a start's symmetry. It took the PAW files Au and Y_sv, and our own optimiser moved the atoms. Any Bader charges are critic2's, on VASP's grid, and any moments are within the PAW spheres. The plane waves had a cutoff of 350 eV, with Gaussian smearing of 0.2 eV, and energies are taken to zero width. It was relaxed on 4×4×1 k-points, and its energy is on 6×6×2. Each final structure was run with and without spin, on the coarser mesh, and the lower state kept. PBEsol and RPBE repeated the main sites as single points on r²SCAN's structures, at 350 and 350 eV. The structures were scaled by 0.989 for PBEsol and 1.017 for RPBE, which brings the pure host to that functional's own volume. There is no spin–orbit coupling, and no vibration or temperature. Neighbours are listed out to 3.56 Å, or to 1.22 times the nearest one's distance if that is more. The clean fault's and the perfect crystal's values are from smaller cells, with their own meshes and cutoffs.", "known_errors": "No segregation energy has been checked directly. The changes that they imply in an intrinsic fault's energy missed their check against four measured alloys of Cu and Ag, with 5 to 10% of solute: all fell, as measured, but the median error was 75% (8 mJ/m²), and the three of Cu fell too far. Wider or longer cells, or denser k-meshes, moved the energies of ten substitutional solutes in nonmagnetic elemental metals by 0.005 eV (5%) on average, and at most by 0.02. Larger cells weren't tried in compounds. A search with three times the starts and no symmetry changed one of 13 cases drawn at random, none of them an interstitial, by over 0.01 eV. That was Ni in TiN, by 0.06, which can leave its site in several directions. A metal's expansion is an estimate, corrected by the finer mesh's stress and a guessed stiffness, and can differ by 0.05 Å from its relaxed structure's. Any checks and tests that are quoted were made in another program, our DFT code, on like cells. On six nonmagnetic solutes in metals, the two programs' segregation energies differed on average by 0.005 eV (6%) in r²SCAN, and 0.006 (9%) in PBEsol and RPBE.", "segregation_energy_on_the_site_nearest_the_fault's_middle_eV": {"r2SCAN": -0.011, "PBEsol": 0.0, "RPBE": -0.01}, "agreement": "A method is within 0.01 of zero, so the sign is unsure. They span 0.011, or 157% of their mean size.", "lowest_site_near_the_fault": {"height_ang": -2.39, "segregation_energy_eV": {"r2SCAN": -0.026, "PBEsol": -0.026, "RPBE": -0.022}}, "sites": [{"height_ang": 0.0, "segregation_energy_eV": {"r2SCAN": -0.011, "PBEsol": 0.0, "RPBE": -0.01}, "r2SCAN": {"without_the_guest": {"stacking": "hexagonal", "neighbours_ang": "6 Au at 2.918, 6 Au at 2.928"}, "neighbours_ang": "6 Au at 2.955, 6 Au at 2.984", "move_off_the_site_ang": 0.0, "bader_charge_e": 1.8, "segregation_on_the_coarser_mesh_eV": -0.032}}, {"height_ang": -2.39, "segregation_energy_eV": {"r2SCAN": -0.026, "PBEsol": -0.026, "RPBE": -0.022}, "r2SCAN": {"without_the_guest": {"stacking": "cubic", "neighbours_ang": "9 Au at 2.918, 3 Au at 2.928"}, "neighbours_ang": "6 Au at 2.949, 3 Au at 2.973, 3 Au at 2.979", "move_off_the_site_ang": 0.01, "bader_charge_e": 1.8, "segregation_on_the_coarser_mesh_eV": -0.031}}, {"height_ang": -4.78, "segregation_energy_eV": {"r2SCAN": -0.006}, "r2SCAN": {"without_the_guest": {"stacking": "cubic", "neighbours_ang": "12 Au at 2.918"}, "neighbours_ang": "6 Au at 2.949, 6 Au at 2.973", "move_off_the_site_ang": 0.0, "bader_charge_e": 1.8, "segregation_on_the_coarser_mesh_eV": -0.009}}, {"height_ang": -7.16, "role": "the reference", "stands_at_eV": 0.0, "r2SCAN": {"without_the_guest": {"stacking": "cubic", "neighbours_ang": "12 Au at 2.918"}, "neighbours_ang": "6 Au at 2.948, 6 Au at 2.972", "move_off_the_site_ang": 0.0, "bader_charge_e": 1.8}}], "change_in_the_fault's_energy_for_each_percent_of_those_sites_mJ_per_m2": {"about": "It's an estimate for dilute guests spread at random, with no segregation. One part sums the energies on the 3 atomic planes of Au nearest the fault, and is uncertain by about 0.4, from the reference alone. The other is from the clean fault's energies in our DFT code under biaxial strains of ±2%, as each per cent changes the lattice by +0.167%, taken as alike along all axes.", "r2SCAN": 0.0, "its_parts": {"from_the_sites": -1.3, "from_the_lattice": 1.3}}, "relaxation_volume_at_the_reference_from_the_cell's_pressure_r2SCAN_ang3": 8.8, "clean_fault_r2SCAN": {"energy_mJ_per_m2": 14.7, "expansion_along_the_normal_ang": 0.02, "volume_for_each_site_ang3": 17.6}, "perfect_crystal_r2SCAN": {"space_group": "Fm-3m (225)", "unstrained_cell_to_which_the_indices_refer": {"a_ang": 4.127, "b_ang": 4.127, "c_ang": 4.127, "alpha": 90.0, "beta": 90.0, "gamma": 90.0}, "bulk_modulus_at_fixed_shape_and_sites_GPa": 155}, "structures_r2SCAN": {"about": "The atoms are those nearest the guest, in Å from it, with z along the fault's normal.", "cell_ang": [[8.754, -5.054, 0.0], [0.0, 10.108, 0.0], [0.0, 0.0, 33.417]], "at_a_height_of_0.0_ang": ["Y 0.000 0.000 0.000", "Au 1.505 2.543 0.000", "Au 2.955 0.031 0.000", "Au -1.450 -2.575 0.000", "Au 1.450 -2.575 0.000", "Au -2.955 0.031 0.000", "Au -1.505 2.543 0.000", "Au 1.482 0.855 -2.444", "Au 1.482 0.855 2.444", "Au 0.000 -1.711 -2.444", "Au 0.000 -1.711 2.444", "Au -1.482 0.855 -2.444", "Au -1.482 0.855 2.444", "Au -2.882 -1.664 -2.390", "Au -2.882 -1.664 2.390", "Au 2.882 -1.664 -2.390", "Au 2.882 -1.664 2.390", "Au 0.000 3.328 -2.390", "Au 0.000 3.328 2.390", "Au -4.345 -2.508 0.000", "Au 0.000 5.017 0.000", "Au 4.345 -2.508 0.000", "Au 1.448 -4.246 -2.412", "Au 1.448 -4.246 2.412", "Au -2.953 3.377 -2.412", "Au -2.953 3.377 2.412", "Au -1.458 -0.842 -4.815", "Au -1.458 -0.842 4.815", "Au 1.458 -0.842 -4.815", "Au 1.458 -0.842 4.815"], "at_the_reference": ["Y 0.000 0.000 0.000", "Au 1.474 2.553 -0.001", "Au 2.948 0.000 -0.001", "Au -1.474 -2.553 -0.001", "Au 1.474 -2.553 -0.001", "Au -2.948 0.000 -0.001", "Au -1.474 2.553 -0.001", "Au -1.483 -0.856 2.429", "Au 1.483 -0.856 2.429", "Au 0.000 1.712 2.429", "Au 1.482 0.856 -2.430", "Au 0.000 -1.711 -2.430", "Au -1.482 0.856 -2.430", "Au 2.899 1.674 2.390", "Au 0.000 -3.347 2.390", "Au -2.899 1.674 2.390", "Au -2.899 -1.674 -2.391", "Au 2.899 -1.674 -2.391", "Au 0.000 3.347 -2.391", "Au 4.377 2.527 -0.001", "Au 0.000 -5.054 -0.001", "Au -4.377 2.527 -0.001", "Au 2.941 -3.376 2.401", "Au 1.453 -4.234 -2.402", "Au -1.453 4.235 2.401", "Au -2.941 3.375 -2.402", "Au 1.458 0.842 4.798", "Au 0.000 -1.683 4.798", "Au -1.458 0.842 4.798", "Au -1.458 -0.842 -4.799"]}, "run_times": ["r²SCAN relaxation of the perfect crystal, in VASP (1 atoms): 424 s on 16 vCPUs (AMD EPYC).", "r²SCAN relaxation of a fault, with single points of it and of the perfect crystal, in VASP (14 atoms): 2,223 s on 32 vCPUs (AMD EPYC).", "a search of a guest's sites and forms on the learned potential PET-MAD (168 atoms): 40 s on 16 vCPUs (AMD EPYC).", "r²SCAN runs of the wide cell without a guest, in VASP, 2 runs (168 atoms): 5,158 to 20,557 s each on 32 vCPUs (AMD EPYC).", "r²SCAN relaxation and single point of a guest at one site, in VASP, 3 runs (168 atoms): 18,505 to 39,660 s each on 32 vCPUs (AMD EPYC, Intel Xeon).", "r²SCAN relaxation and single point of a guest at one site, in VASP (168 atoms): 35,061 s on 60 vCPUs (AMD EPYC).", "PBEsol search for the perfect crystal's volume, in VASP (1 atoms): 59 s on 16 vCPUs (Intel Xeon).", "PBEsol single points on r²SCAN's structures, in VASP, 3 runs (168 atoms): 6,423 to 7,029 s each on 32 vCPUs (AMD EPYC, Intel Xeon).", "RPBE search for the perfect crystal's volume, in VASP (1 atoms): 77 s on 16 vCPUs (Intel Xeon).", "RPBE single points on r²SCAN's structures, in VASP, 3 runs (168 atoms): 6,018 to 7,729 s each on 32 vCPUs (AMD EPYC, Intel Xeon)."]}